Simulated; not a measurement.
{"fragment": "CH2C(CH)CH2", "formula": "C4H5", "face": "θ-CuAl₂(001)", "about": "Part of a network of reactions for the thermal atomic layer deposition of CuAl2 on itself. The slab was cut from the crystal at rev-vdW-DF2's lattice (a = 6.044, c = 4.870 Å), and is 7.1 Å thick, with its lowest 55% of atoms held and Al outermost. In rev-vdW-DF2 it had the lowest surface energy of 29 endings of 9 low-index faces that aren't polar, each in its smallest cell, at chemical potentials midway between those of the film's equilibria with its two neighbouring solids. In rev-vdW-DF2's tests of this slab with Cl, CO and an adatom, a finer k-mesh than the energies' moved an energy of adsorption by up to 0.07 eV (5.8%), a wider cell (where the site was the same) by 0.02 eV (1.8%), and more held layers by 0.10 eV (8.0%), where the percentages are of those energies' mean size. The film is taken to be this form of the crystal, though it may grow in another, or be amorphous.", "method": "Plane-wave PAW DFT. rev-vdW-DF2 made the structures and vibrations, from starts that learned potentials proposed, and r²SCAN+rVV10, optB88-vdW and RPBE are single points on those structures. optB88-vdW is close kin to rev-vdW-DF2, so their agreement shows little, and RPBE has no dispersion, so it binds large fragments too weakly. A star marks what is adsorbed. Each fragment is alone in its cell on a clean face, where a film that grows is crowded and rough. Energies are electronic, with no zero-point energy unless they say so. The slab is Al64Cu24, with its lowest 48 atoms held, in a cell of 1.46 nm² by 25 Å, with a dipole correction. Its k-mesh is 3×3 for structures and 3×3 for energies, which are extrapolated from a Gaussian smearing of 0.2 eV. Each energy had a search for lower electronic states. rev-vdW-DF2's also tested for a magnet, and the other methods have spin only where it found one. Free molecules and solids were relaxed in rev-vdW-DF2 too, in cells and meshes of their own, and each method has one cutoff for them and the slab. Atoms count as bonded within 1.22 times the sum of their covalent radii plus 0.1 Å, and hollows of different stacking aren't told apart. Wavenumbers are with the slab held still, so by the reduced mass the stretch of a bond to one of its atoms is too low, by up to about half where that atom is much the lighter.", "search": "The learned potential PET-MAD relaxed 112 starts, which were made by docking it at random sites. It then tried 64 changes to the lowest. Another learned potential relaxed 144 more starts. DFT relaxed 3 of the proposed structures.", "known_errors": ["Against 9 binding energies of H, O and small molecules on Ru, Rh and Ir, derived from measurements, the mean absolute error was 0.33 eV (29% of the mean size) in rev-vdW-DF2, 0.49 (43%) in r²SCAN+rVV10, 0.33 (29%) in optB88-vdW and 0.29 (25%) in RPBE. In rev-vdW-DF2, all of them were too strong. RPBE's error is mostly that of NH₃ and two alkanes, which it binds too weakly or not at all. In rev-vdW-DF2, 7 differences between them of over 0.2 eV (0.61 on average) were 25% off, and 100% had the right sign. So rev-vdW-DF2 missed our pass mark (0.2 eV and 25%, with differences under 50% off and 85% right in sign). Trends between faces are barely tested. No measured case had a halogen, a precursor or a large ligand, or was on Mo or a compound.", "A random 75 early fragments were searched again, about three times as hard and from another seed. In rev-vdW-DF2 that found a state over 0.1 eV lower (3% of a mean formation energy) in 6 of them, by at most 0.8 eV. The larger ones among them had had about 50 to 65 starts on PET-MAD, where later ones have 112."], "first_starts_that_became_something_else_on_PET-MAD": {"cyclo[C(CH2)CH2CH]*": 5, "cyclo[C(CH)CH2CH2]*": 3}, "formation_energy_eV": {"reaction": "4 CH4(g) → CH2C(CH)CH2* + 5.5 H2(g)", "rev-vdW-DF2": 3.32, "r²SCAN+rVV10": 3.74, "optB88-vdW": 3.15, "RPBE": 4.47, "range": "1.32 eV, 36% of their mean size (0.59 eV without RPBE)", "signs": "agree"}, "in_rev-vdW-DF2": {"bonded": "C to 2 Al; C to 1 Al (×2)", "bonds_to_the_slab_Å": {"C1–Al(s)": [2.04, 2.06], "C4–Al(s)": [2.05], "C7–Al(s)": [2.15]}, "own_bonds_Å": {"C1–H2": 1.11, "C1–C3": 1.46, "C3–C4": 1.44, "C4–H5": 1.1, "C4–H6": 1.1, "C3–C7": 1.45, "C7–H8": 1.1, "C7–H9": 1.1}, "bader_charge_e": -2.21, "bader_charges_e": {"C1": -1.23, "H2": 0.02, "C3": -0.01, "C4": -0.54, "H5": 0.03, "H6": 0.02, "C7": -0.52, "H8": 0.01, "H9": 0.01}, "work_function_eV": {"clean": 4.06, "with_it": 3.92}, "largest_move_of_a_slab_atom_Å": 0.87, "poses_and_their_eV_above_it_on_the_structures_mesh": [["C to 2 Al; C to 1 Al (×2)", 0.0], ["C to 2 Al; C to 1 Al (×3)", 0.27], ["C to 2 Al; C to 1 Al", 0.28]], "structure_Å": "C1 0.00 0.00 1.61; H2 0.62 0.75 2.14; C3 0.14 -1.34 2.17; C4 -1.04 -2.14 2.32; H5 -1.94 -1.60 2.64; H6 -0.92 -3.12 2.81; C7 1.43 -1.97 2.31; H8 1.47 -2.81 3.03; H9 2.27 -1.27 2.45; Al(s) -1.55 0.75 0.49; Al(s) 1.12 0.11 -0.09; Al(s) -1.40 -2.45 0.32; Al(s) 1.96 -2.83 0.41"}, "notes_on_the_results": {"doubts": ["It moves an atom of the slab by 0.87 Å, so it doesn't simply lie on the face as that was cut."]}, "run_times": ["a search for a fragment's poses with the learned potential PET-MAD (97 atoms): 579 s on 16 vCPUs (AMD EPYC).", "relaxations with a learned potential, and not DFT (97 atoms): 17 s on one shared H100.", "rev-vdW-DF2 relaxation of a slab, 4 runs (88 to 97 atoms): 45 to 161 s each on 16 vCPUs (AMD EPYC).", "rev-vdW-DF2 single point on a slab, with a search for lower electronic states, 3 runs (88 to 97 atoms): 29 to 315 s each on 16 vCPUs (AMD EPYC).", "r²SCAN+rVV10 single point on a slab, with a search for lower electronic states, 2 runs (88 to 97 atoms): 112 to 146 s each on 16 vCPUs (AMD EPYC).", "optB88-vdW single point on a slab, with a search for lower electronic states, 2 runs (88 to 97 atoms): 32 to 77 s each on 16 vCPUs (AMD EPYC, Intel Xeon).", "RPBE single point on a slab, with a search for lower electronic states, 2 runs (88 to 97 atoms): 34 to 45 s each on 16 vCPUs (AMD EPYC).", "rev-vdW-DF2 force constants of an adsorbate by finite differences in the DFT code, 2 runs (97 atoms): 703 to 976 s each on 16 vCPUs (AMD EPYC, Intel Xeon)."]}